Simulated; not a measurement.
{"material": "amorphous B₅₀Y₃₂Al₁₈ oxide", "nominal_atomic_percent": {"Al": 7.2, "B": 20.0, "O": 60.0, "Y": 12.8}, "how_its_cells_were_made": "The learned potential PET-MAD-S 1.6 cooled 6 melts of about 100 atoms (starting temperature 3300 to 4100 K) at 91 to 110 K/ps, with its pressure corrected to DFT's, to 45% of their starting temperature, and then to 300 K in a few ps. VASP, in r²SCAN+rVV10 without spin, then relaxed each glass's atoms and volume at 0 K. Springs kept the hot anions from pairing. So fast a quench leaves more disorder than a real glass has, and the composition may really crystallise or unmix.", "cell": "Number 6 of 6. One cell's values scatter about the glass's.", "atoms_in_the_cell": {"Al": 7, "B": 20, "O": 60, "Y": 13}, "structure": {"method": "A learned potential's quench, last relaxed in r²SCAN+rVV10 by our DFT code.", "cubic_cell_side_angstrom": 10.541, "positions_angstrom": {"Al": [[3.93, 6.54, 4.95], [9.62, 4.64, 8.64], [2.0, 3.12, 8.04], [7.47, 7.02, 1.17], [4.99, 5.42, 0.03], [3.75, 4.55, 2.7], [9.73, 7.88, 2.87]], "B": [[8.35, 10.06, 1.77], [3.57, 4.99, 7.0], [9.85, 2.73, 0.52], [2.05, 6.92, 6.84], [5.11, 0.63, 2.57], [9.99, 3.74, 6.44], [8.49, 6.91, 5.03], [5.25, 7.78, 9.1], [7.24, 2.28, 8.71], [1.02, 1.02, 3.83], [2.32, 0.65, 6.88], [3.68, 2.98, 10.12], [5.68, 9.52, 7.41], [1.5, 3.24, 2.57], [8.35, 6.94, 9.05], [1.52, 8.57, 10.17], [8.55, 0.75, 7.22], [6.31, 3.78, 4.0], [1.44, 7.94, 2.94], [0.03, 7.27, 8.45]], "O": [[8.69, 8.24, 4.48], [9.44, 9.2, 1.72], [4.79, 3.72, 10.41], [10.04, 3.34, 5.16], [0.84, 7.43, 7.22], [9.58, 6.14, 4.93], [7.92, 10.53, 2.99], [6.46, 2.94, 7.82], [9.4, 10.27, 7.47], [5.54, 9.7, 6.06], [4.75, 7.81, 4.09], [9.85, 3.72, 10.11], [7.9, 0.98, 6.02], [7.25, 6.63, 5.48], [0.6, 8.4, 3.93], [0.92, 4.37, 2.14], [0.03, 0.53, 4.61], [8.84, 4.2, 7.04], [5.19, 0.34, 3.9], [5.8, 0.1, 8.17], [1.78, 1.41, 7.87], [2.47, 3.62, 9.74], [4.61, 5.61, 6.33], [3.08, 5.4, 4.0], [5.68, 8.21, 7.86], [2.65, 8.44, 2.85], [8.74, 6.5, 2.28], [6.5, 5.58, 0.87], [0.19, 5.99, 9.11], [3.72, 5.69, 1.27], [1.48, 9.83, 0.14], [8.39, 1.55, 8.35], [2.84, 3.03, 2.32], [3.74, 1.63, 10.24], [0.45, 3.78, 7.44], [0.4, 8.37, 9.36], [5.03, 6.43, 9.18], [3.43, 1.01, 6.15], [6.5, 8.19, 2.06], [0.7, 2.24, 3.12], [5.81, 1.57, 1.91], [2.43, 7.62, 10.44], [0.75, 7.09, 2.08], [8.01, 5.61, 8.87], [2.74, 7.53, 5.84], [9.19, 7.49, 8.06], [7.89, 10.47, 0.55], [5.09, 8.65, 10.14], [7.62, 3.65, 3.53], [6.95, 2.21, 10.02], [0.08, 1.58, 0.38], [9.06, 2.93, 1.65], [2.17, 0.45, 3.47], [5.41, 4.11, 3.02], [2.49, 5.76, 7.43], [6.05, 3.49, 5.28], [3.5, 3.67, 7.24], [4.33, 10.33, 1.73], [1.8, 9.98, 6.49], [8.04, 7.65, 10.15]], "Y": [[10.45, 9.1, 5.94], [9.61, 4.73, 3.33], [6.6, 8.93, 4.18], [5.5, 1.56, 6.29], [4.32, 7.99, 1.63], [6.88, 3.38, 1.29], [1.5, 5.67, 0.36], [3.35, 9.62, 4.82], [9.78, 10.3, 9.87], [5.73, 0.31, 10.44], [2.28, 0.9, 1.22], [6.72, 5.03, 6.98], [8.77, 1.68, 4.11]]}}, "density": {"method": "The volume that VASP's r²SCAN+rVV10 gave after the learned potential's quench.", "known_error": "It was 4% from the measured density (root mean square) in 45 oxide glasses and dense films.", "g_per_cm3": 3.57}, "thermal_conductivity": {"method": "Calculated by the harmonic theory of Allen and Feldman, in r²SCAN+rVV10 without spin, by our plane-wave PAW DFT code. That relaxed the cell's atoms again at its volume, to 0.003 eV/Å, and found its force constants by perturbation theory, at 500 eV and Γ. They were interpolated to 4×4×4 wavevectors, with the long-ranged forces of the Born charges. A mode's diffusivity sums its couplings to the others by the heat flux, and we gave that sum's delta function a Gaussian's standard deviation of 1.4 meV, which is four spacings of the lower half of the modes. The modes have Bose–Einstein statistics, and the structure is frozen at every temperature. Anharmonicity, the long free paths of sound waves, any electrons' heat and a film's interfaces are left out.", "known_error": "It usually reads low, and it failed its check on films. For about 55 bulk oxide glasses at room temperature, it gave a median 0.8 of the measured value, and 0.65 to 1.1 for eight in ten. About a quarter of those were measured as diffusivities, which we multiplied by our own heat capacities. For 19 oxide and nitride films the median was 0.8 too, but that range was 0.5 to 1.6, and it predicted the changes between one laboratory's films no better than assuming none. In–Zn and In–Ga–Zn oxides read 0.45 to 0.75, and no oxide of Hf or Zr could be checked. Other temperatures are nearly unchecked, and the cold values can be much lower still, as Si₃N₄'s was at 100 K.", "at_300_k_w_per_m_k": 0.761, "along_x_y_and_z_at_300_k_w_per_m_k": [0.749, 0.785, 0.749], "by_temperature_w_per_m_k": {"100 K": 0.438, "150 K": 0.578, "200 K": 0.664, "250 K": 0.72, "300 K": 0.761, "400 K": 0.817, "500 K": 0.854, "600 K": 0.88}}, "dielectric_response": {"method": "Perturbation theory in r²SCAN+rVV10 by our DFT code, on a shifted 2×2×2 mesh, with the ions' part from the harmonic modes at Γ. One soft mode can dominate that part in a cell.", "known_error": "These weren't themselves checked against measurements. In 356 oxide cells both constants were a median 2% above those of a method in VASP, whose static constant erred by about 25% against measured oxides. That one was 1.6 to 1.8 times too high for five of nine films with much La or Zr, and only 0.4 to 0.6 of the four highest measured constants, those of Nb₂O₅, SrTa₂O₆, LaLuO₃ and a bismuth borate.", "electronic_dielectric_constant": 2.98, "static_dielectric_constant": 9.96, "mean_born_charges_e": {"Al": 2.76, "B": 2.21, "O": -1.87, "Y": 3.73}}, "run_times": ["r²SCAN+rVV10 relaxation, perturbation theory with a field and Allen–Feldman sums in our DFT code (100 atoms): 401 s on 16 vCPUs (AMD EPYC)."]}